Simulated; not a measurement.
{"material": "amorphous Zr₆₃Ta₃₇", "family": "amorphous metals", "design": {"base": "Zr", "second": "Ta", "second_percent": 37, "third": null, "third_percent": 0, "fourth": null, "fourth_percent": 0}, "nominal_atomic_percent": {"Ta": 37.0, "Zr": 63.0}, "method": "One cell of this glass, which learned potentials quenched from the melt and DFT then relaxed. One cell's values scatter about the glass's. So fast a quench leaves more disorder than a real glass has, and the composition may really crystallise or unmix. VASP then calculated the cells in r²SCAN at one k-point, without spin. A cell counts as relaxed if no force is over 0.15 eV/Å. For the moduli, our DFT code relaxed the atoms of this cell further, to a tolerance of 0.01 eV/Å, in r²SCAN at one k-point, at VASP's volume and with spin treated as in VASP. Atoms moved by up to 1.00 Å, so the moduli are of a slightly different structure from the other values'. Our DFT code then relaxed the atoms again under each of six strains, at ±1%. A cell gives no moduli if an atom then moves by over 0.15 Å. One k-point is coarse for a metal, so a finer mesh could move the moduli either way. The moduli are Voigt's averages, an upper bound. Neighbours are counted within the mean of their solid-angle shells, and their means are over the atoms. The mean bond length averages each kind of bond's median. The formation energy is from the elements' crystals and molecules, whose runs had their own cutoff and k-meshes, with no correction.", "check_against_measurements": {"summary": "Against measurements on amorphous metals, this method's mean error, and its root-mean-square error in a change, were: density 3% high and 9% (31 cases); Young's modulus 9% low and 17% (58 cases, and 2 with no value). Over amorphous materials of all sorts, they were 1% high and 2% for 50 bond lengths, and 1% high and 13% for 53 coordination numbers. No formation energy or thermal conductivity was compared. Magnetisations were compared almost only for alloys rich in Fe, Co and Ni. The spins start parallel, so a dilute alloy can keep a moment here and really be no ferromagnet, as Co₄₅Y₅₅ did, with 0.12 T. Moduli for which DFT relaxed the atoms under strain, as here, weren't compared with measurements. In those that were, a learned potential proposed how the atoms shift, which relaxes them less fully, and so gives stiffer values. So this record's method is probably further below measured moduli, on average, than that comparison shows.", "properties": {"density": {"bar": "missed, with an error in a change of 9%, against a bar of 5.5% and 80% for predicting no change", "least_change_taken_as_resolved": "10%"}, "Young's modulus": {"bar": "unchecked", "least_change_taken_as_resolved": "22%"}}}, "known_limit": "The mean bond length averages each kind of bond's median length, by their numbers. So it isn't a true mean, and can't show a tail of long bonds.", "atoms_in_the_cell": {"Ta": 38, "Zr": 64}, "density_g_per_cm3": 9.678, "youngs_modulus_gpa": 67.986, "mean_coordination": 12.549, "mean_bond_length_angstrom": 3.128, "formation_energy_ev_per_atom": 0.178, "bulk_modulus_gpa": 112.294, "shear_modulus_gpa": 24.297, "failures": [], "structure_from_the_learned_potential": {"cubic_cell_side_angstrom": 13.005, "positions_angstrom": {"Ta": [[2.057, 9.275, 7.137], [4.572, 0.727, 11.283], [6.676, 7.361, 1.155], [6.995, 0.911, 4.821], [6.658, 5.655, 6.782], [9.48, 1.747, 6.026], [4.744, 4.856, 1.327], [0.454, 3.214, 12.204], [8.98, 6.021, 12.546], [11.27, 0.081, 7.74], [7.615, 4.559, 1.598], [8.479, 3.207, 12.161], [6.712, 11.05, 5.013], [7.109, 8.228, 11.565], [6.684, 8.332, 5.95], [12.271, 1.576, 9.974], [0.958, 9.877, 4.476], [9.093, 7.315, 7.562], [11.344, 0.878, 2.347], [12.221, 11.129, 6.081], [7.0, 12.267, 2.456], [1.49, 6.71, 8.131], [0.196, 8.55, 10.114], [1.71, 8.2, 12.601], [4.943, 0.218, 6.53], [4.45, 9.296, 12.977], [1.325, 5.963, 10.863], [0.386, 3.563, 4.99], [9.418, 8.732, 0.22], [12.594, 5.443, 3.111], [3.636, 7.456, 1.932], [4.103, 7.142, 6.787], [0.373, 2.784, 2.279], [5.898, 2.466, 0.204], [7.081, 10.326, 0.42], [5.469, 9.736, 2.608], [11.855, 6.27, 9.132], [6.331, 2.642, 10.401]], "Zr": [[5.532, 10.684, 10.778], [5.325, 2.277, 2.913], [4.312, 12.276, 3.81], [4.337, 5.12, 9.005], [10.989, 4.156, 10.737], [1.796, 0.949, 10.86], [2.236, 11.941, 6.052], [4.964, 3.373, 5.738], [8.427, 9.397, 3.049], [3.395, 11.993, 8.975], [6.122, 7.507, 8.968], [8.808, 6.574, 4.825], [2.88, 2.062, 0.979], [9.369, 4.488, 7.117], [9.739, 11.772, 0.942], [7.447, 0.265, 12.268], [2.516, 4.474, 6.58], [5.604, 6.342, 3.93], [0.466, 7.945, 2.183], [12.308, 0.86, 5.044], [2.196, 11.032, 11.735], [12.23, 8.44, 7.155], [11.717, 2.99, 7.53], [8.493, 1.779, 2.07], [2.766, 4.614, 3.441], [10.649, 1.411, 12.464], [9.911, 6.564, 2.157], [0.234, 0.054, 0.331], [1.108, 1.195, 7.555], [3.179, 8.662, 9.797], [0.559, 11.364, 8.912], [8.384, 12.426, 7.111], [11.994, 6.732, 12.524], [8.747, 10.85, 11.083], [8.174, 5.155, 9.638], [4.182, 6.729, 11.959], [9.514, 12.372, 4.191], [11.905, 10.971, 2.873], [11.498, 12.048, 10.914], [1.338, 12.919, 3.023], [1.506, 7.007, 5.036], [2.355, 10.317, 1.811], [6.993, 2.512, 7.508], [6.305, 5.204, 11.841], [9.297, 1.61, 9.478], [6.401, 12.936, 9.159], [7.609, 3.81, 4.524], [4.56, 12.272, 0.733], [11.438, 8.213, 4.254], [3.964, 2.07, 8.561], [10.926, 4.003, 0.943], [4.942, 10.257, 7.344], [7.725, 9.782, 8.512], [3.804, 9.13, 4.68], [1.653, 5.305, 0.763], [10.682, 10.283, 8.697], [1.047, 3.809, 9.212], [11.994, 5.734, 6.222], [2.675, 1.807, 4.812], [3.473, 3.64, 11.489], [10.634, 3.543, 4.0], [12.26, 9.812, 12.733], [9.414, 9.741, 5.912], [9.91, 7.943, 10.422]]}}, "structure_relaxed_by_dft": {"cubic_cell_side_angstrom": 12.969, "positions_angstrom": {"Ta": [[2.168, 9.184, 7.062], [4.554, 0.798, 11.268], [6.684, 7.476, 1.018], [6.964, 0.888, 4.827], [6.814, 5.826, 6.756], [9.424, 1.711, 5.88], [4.844, 4.785, 1.418], [0.37, 3.249, 12.142], [9.039, 6.172, 12.452], [11.084, 0.027, 7.539], [7.731, 4.77, 1.656], [8.382, 3.295, 12.199], [6.747, 10.977, 4.905], [7.179, 8.275, 11.32], [6.727, 8.395, 5.672], [12.131, 1.442, 9.964], [1.003, 9.846, 4.399], [9.43, 7.204, 7.585], [11.209, 0.894, 2.43], [12.264, 10.974, 6.111], [6.927, 12.336, 2.368], [1.779, 6.624, 8.254], [0.215, 8.573, 10.369], [1.808, 8.167, 12.665], [4.813, 0.325, 6.438], [4.472, 9.333, 12.852], [1.428, 5.977, 10.91], [0.321, 3.427, 4.818], [9.426, 8.985, 0.075], [12.539, 5.371, 3.031], [3.738, 7.379, 1.874], [4.142, 6.848, 6.476], [0.251, 2.735, 2.128], [5.863, 2.424, 0.317], [7.046, 10.397, 0.273], [5.492, 9.71, 2.547], [11.955, 6.242, 9.32], [6.282, 2.802, 10.338]], "Zr": [[5.562, 10.681, 10.617], [5.242, 2.227, 3.026], [4.27, 12.173, 3.788], [4.365, 4.991, 8.91], [10.798, 4.07, 10.594], [1.71, 0.958, 10.868], [2.269, 11.843, 6.103], [4.818, 3.671, 5.815], [8.405, 9.397, 2.934], [3.343, 11.926, 9.036], [5.671, 7.567, 8.83], [8.926, 6.479, 4.768], [2.814, 1.991, 1.021], [9.324, 4.393, 7.255], [9.642, 11.841, 0.906], [7.373, 0.355, 12.155], [2.204, 4.223, 6.675], [5.88, 6.403, 3.758], [0.72, 7.701, 2.319], [12.272, 0.703, 5.032], [2.093, 11.056, 11.79], [12.373, 8.332, 7.38], [11.72, 2.877, 7.492], [8.399, 1.847, 2.103], [2.775, 4.785, 3.505], [10.489, 1.393, 12.373], [10.063, 6.914, 2.025], [0.052, 0.095, 0.32], [1.084, 1.085, 7.59], [3.077, 8.729, 9.903], [0.514, 11.259, 8.894], [8.211, 12.327, 7.135], [12.06, 6.603, 12.572], [8.615, 11.091, 10.706], [8.024, 5.523, 9.616], [4.206, 6.686, 11.904], [9.471, 12.268, 4.25], [11.63, 10.76, 3.001], [11.458, 11.686, 11.096], [1.198, 12.807, 2.966], [1.45, 6.873, 5.217], [2.415, 10.291, 1.804], [6.867, 2.584, 7.419], [6.348, 5.256, 11.877], [9.193, 1.512, 9.405], [6.258, 0.054, 9.051], [7.524, 3.807, 4.519], [4.533, 12.311, 0.706], [11.629, 7.989, 4.466], [3.899, 2.046, 8.585], [10.739, 4.057, 0.944], [4.933, 10.295, 7.219], [7.702, 9.477, 8.356], [3.8, 8.946, 4.571], [1.776, 5.155, 0.758], [10.504, 10.372, 8.473], [1.044, 3.714, 9.299], [12.06, 5.557, 6.448], [2.648, 1.805, 4.694], [3.518, 3.596, 11.521], [10.518, 3.628, 3.973], [12.419, 9.706, 0.21], [9.461, 9.601, 5.806], [10.164, 8.197, 10.443]]}}, "run_times": ["melt and quench on the learned potential PET-MAD-S 1.6, 3 runs (98 atoms): 6,914 to 9,344 s each on 4 vCPUs (AMD EPYC).", "tight r²SCAN relaxation in our DFT code, 6 runs (98 to 102 atoms): 68 to 237 s each on 16 vCPUs (AMD EPYC, Intel Xeon).", "r²SCAN relaxations in our DFT code at a strain of each sign, 22 runs (98 to 102 atoms): 87 to 275 s each on 16 vCPUs (AMD EPYC, Intel Xeon)."]}